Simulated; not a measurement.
{"formula": "Ca2Ni3IrSi4", "space_group": "P-4m2", "property": "relaxed structure and formation energy", "method": {"name": "r²SCAN", "program": "dft", "known_error": "On alloys and other crystals with few anions or none in our tests, it missed measured formation enthalpies by 0.05 eV per atom and volumes by 1.5% on average. Its competing phases and elements may have used one too. Put on one zero, their energies agreed within 0.13 meV per atom in nine of ten, but about one magnetic run in fifty ended in another state."}, "notes": ["A learned potential took the relaxation's first steps, and DFT finished it. No distortion of lower symmetry was looked for, except any that an order of spins or orbitals brings, so the crystal may be unstable against one.", "The values with spin–orbit coupling rest on a further run, with no atom moved. All the others leave it out.", "The hull is built from a list of measured and predicted phases of these elements, in the same method. Most of those were relaxed by a learned potential and then loosely by DFT, which in a few left the potential's cell as it was.", "In our tests the cohesive energies of 22 transition metals missed by 0.4 eV per atom on average, and a compound carries its elements' errors in proportion.", "The states at the Fermi level are averaged over about 0.1 eV.", "A label such as Ni1 counts that element's sites, in the structure's order.", "The formation energy is relative to fcc Ca, ferromagnetic fcc Ni, fcc Ir and diamond Si.", "Our list of phases has no other structure of this formula, so none was compared."], "structure": {"cell": {"a": 3.925, "c": 9.883}, "sites": [["Ca", "2g", 0, 0.5, 0.2589], ["Ni", "1a", 0, 0, 0], ["Ni", "2g", 0, 0.5, 0.626], ["Ir", "1b", 0.5, 0.5, 0], ["Si", "1c", 0.5, 0.5, 0.5], ["Si", "1d", 0, 0, 0.5], ["Si", "2g", 0, 0.5, 0.8646]], "relaxed_in": "r²SCAN", "before_relaxation": {"source": "a calculated one from the Alexandria database", "space_group": "P-4m2", "cell": {"a": 3.95, "c": 9.98}, "sites": [["Ca", "2g", 0, 0.5, 0.259], ["Ni", "1a", 0, 0, 0], ["Ni", "2g", 0, 0.5, 0.6272], ["Ir", "1b", 0.5, 0.5, 0], ["Si", "1c", 0.5, 0.5, 0.5], ["Si", "1d", 0, 0, 0.5], ["Si", "2g", 0, 0.5, 0.8651]]}}, "values": {"formation_energy_eV_per_atom": -0.735, "energy_above_hull_meV_per_atom": 10, "cohesive_energy_eV_per_atom": 5.13, "band_gap_eV": 0.0, "states_at_fermi_level_per_eV_per_atom": 0.36, "unenhanced_sommerfeld_coefficient_mJ_per_K2_per_mol_of_atoms": 0.85, "density_g_per_cm3": 6.12, "volume_Å3_per_atom": 15.23, "magnetic_order": "none", "formation_energy_with_spin_orbit_eV_per_atom": -0.732, "band_gap_with_spin_orbit_eV": 0.0, "states_at_fermi_level_with_spin_orbit_per_eV_per_atom": 0.36, "dimensions_of_bonding": 3, "is_polar": false, "nearest_neighbours_Å": {"Ni–Si": 2.32, "Ir–Si": 2.38, "Ca–Ni": 3.0}, "neighbours": {"Ca": "6 Ni (4 at 3.00 and 2 at 3.22 Å), 8 Si (4 at 3.03 and 4 at 3.09 Å) and 2 Ir at 3.22 Å", "Ni1": "4 Si at 2.38 Å, 4 Ir at 2.78 Å and 4 Ca at 3.22 Å", "Ni2": "5 Si (4 at 2.32 and 1 at 2.36 Å) and 4 Ca at 3.00 Å", "Ir": "4 Si at 2.38 Å, 4 Ni at 2.78 Å and 4 Ca at 3.22 Å", "Si1 and Si2": "4 Ni at 2.32 Å, 4 Si at 2.78 Å and 4 Ca at 3.09 Å [distorted cuboctahedron]", "Si3": "3 Ni (1 at 2.36 and 2 at 2.38 Å), 2 Ir at 2.38 Å and 4 Ca at 3.03 Å"}, "shortest_distances_of_other_pairs_Å": {"Ni–Ni": 3.73, "Ca–Ca": 3.93, "Ir–Ir": 3.93}, "lowest_mixture_of_other_formulas": [{"formula": "CaNi2Si2", "space_group": "I4/mmm", "share_of_atoms": 0.75, "formation_energy_eV_per_atom": -0.653, "structure_is_from": "the Materials Project"}, {"formula": "CaIr2Si2", "space_group": "I4/mmm", "share_of_atoms": 0.25, "formation_energy_eV_per_atom": -1.022, "structure_is_by_analogy": true}], "energy_above_that_mixture_meV_per_atom": 10}, "notes_on_the_results": {"notes": ["The relaxed crystal is itself among the listed phases, one from Alexandria.", "No lower state came from starting with parallel or opposed spins."]}, "run_times": {"relaxation_and_ground_state": ["The learned potential PET-OMat, first guess at the structure, which DFT may not use (10 atoms): 9 s on 4 vCPUs (Intel Xeon).", "r²SCAN single point, 9 runs: from 12 s (10 atoms, 200 k-points, light settings) to 54 s (20 atoms, 100 k-points, spin-polarised, light settings) on 4 vCPUs (AMD EPYC), summing to 4.1 min.", "r²SCAN single point (20 atoms, 128 k-points, spin-polarised, light settings): 27 s on 16 vCPUs (AMD EPYC).", "r²SCAN relaxation (10 atoms, 256 k-points, 5 steps): 36 s on 4 vCPUs (AMD EPYC).", "r²SCAN relaxation (10 atoms, 588 k-points, 5 steps): 20 s on 16 vCPUs (AMD EPYC).", "r²SCAN single point with band energies (10 atoms, 294 k-points, bands at 156 k-points): 10 s on 16 vCPUs (AMD EPYC).", "r²SCAN single point with density of states (10 atoms, 128 k-points, 1,024-point k-mesh for the density of states): 27 s on 4 vCPUs (AMD EPYC).", "r²SCAN+SOC single point with density of states (10 atoms, 128 k-points, 1,024-point k-mesh for the density of states): 39 s on 16 vCPUs (AMD EPYC).", "Together these used 47 vCPU-minutes."]}}